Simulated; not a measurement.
{"formula": "LaY3Sb4", "space_group": "Cmmm", "property": "Bader charges", "method": {"name": "r²SCAN+rVV10, with Bader's analysis of the density", "program": "our DFT code", "known_error": "In our tests on over 100 crystals, our DFT code's and VASP's mean charges of an element differed by 0.01 e in the median, and by about 0.3 e at most, in perchlorates, where our DFT code's match a calculation with all the electrons."}, "notes": ["A Bader charge is not an oxidation state: in a salt it's usually smaller, and in an alloy it also counts how the atoms share the space.", "Our own script averages the atoms' charges, and gives any maximum of the density on a bond between two like atoms of a non-metal or metalloid to those atoms.", "Electrons between the atoms, as in an electride, count as an atom's unless the density has a maximum there.", "The values leave out spin–orbit coupling."], "structure": {"cell": {"a": 8.868, "b": 12.544, "c": 4.439}, "sites": [["La", "2a", 0, 0, 0], ["Y", "2b", 0.5, 0, 0], ["Y", "4f", 0.25, 0.25, 0.5], ["Sb", "4h", 0.2591, 0, 0.5], ["Sb", "4i", 0, 0.2544, 0]], "relaxed_in": "r²SCAN+rVV10", "starting_structure": "a calculated one from the Alexandria database"}, "values": {"mean_charges_e": {"La": 1.57, "Y": 1.75, "Sb": -1.7}, "mean_basin_volumes_Å3": {"La": 23.3, "Y": 17.2, "Sb": 43.0}}, "ground_state": {"method": "r²SCAN+rVV10", "program": "our DFT code", "energy_above_hull_meV_per_atom": 12, "magnetic_order": "none"}, "run_times": {"this_property": ["Our DFT code, r²SCAN+rVV10 single point with Bader charges (8 atoms, 384 k-points): 12 s on 16 vCPUs (AMD EPYC)."]}}